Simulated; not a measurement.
{"formula": "Rb3Ca2Br3Cl4", "space_group": "Immm", "property": "orbital make-up of the electronic states", "method": {"name": "r²SCAN+rVV10, with Löwdin's projections of the states", "program": "our DFT code", "known_error": "In our tests on 61 crystals, our DFT code and VASP agreed within 0.05 eV on a centre and 1 point on a share nine times in ten, but another choice of orbitals often changes a share by 10 to 60% of itself, and typically moves a centre by 0.1 eV, or by 0.3 for an early metal's d and 0.7 for a metal's p."}, "notes": ["Our DFT code projects the states on free atoms' orbitals, made orthogonal by Löwdin's method, and our own script averages over energy, so counts and shares are approximate.", "A shell's centre is the mean energy of the middle 80% of its filled states, over all its element's atoms, and its marks are the means around their 10% and 90% points. Its count includes its share of the bonds, so a formally empty shell has one too.", "Energies are from the valence-band top, and states are counted down to −17 eV. A shell may have gaps between its marks, so its centre is a mean and needn't be a level. Weight in a distant band can pull a mark far out, and the centre too.", "The shares of the highest filled and the lowest empty state are means over any states that are degenerate with them. Those within 0.3 eV can differ, since a flatter band nearby can outweigh that state.", "The empty d shell of Ca is projected on for the shares, and not for the counts.", "The d shell of Ca is wide enough to take in part of the neighbours' states, so its weight in the filled states can be too high.", "These states are calculated without spin–orbit coupling, which would split Br 4p and Rb 4p.", "The remaining notes are on the crystal's structure and ground state.", "The gap of a halide in r²SCAN+rVV10 is typically 25 to 35% too narrow, by our tests."], "caution": "Some of these results are doubtful; see the notes after them.", "structure": {"cell": {"a": 5.309, "b": 5.604, "c": 27.485}, "sites": [["Rb", "2a", 0, 0, 0], ["Rb", "4i", 0, 0, 0.1832], ["Ca", "4i", 0, 0, 0.3952], ["Br", "2c", 0.5, 0.5, 0], ["Br", "4j", 0.5, 0, 0.0968], ["Cl", "4i", 0, 0, 0.2987], ["Cl", "4j", 0.5, 0, 0.3972]], "relaxed_in": "r²SCAN+rVV10", "starting_structure": "a calculated one from the Alexandria database"}, "values": {"filled_shells": {"Rb 4p": {"electrons_per_atom": 6.0, "centre_eV": -9.12, "lower_mark_eV": -9.3, "upper_mark_eV": -9.0}, "Br 4p": {"electrons_per_atom": 5.8, "centre_eV": -1.08, "lower_mark_eV": -2.0, "upper_mark_eV": -0.3}, "Cl 3p": {"electrons_per_atom": 5.8, "centre_eV": -1.2, "lower_mark_eV": -2.1, "upper_mark_eV": -0.5}}, "shares_within_0.3_eV_of_the_valence_band_top_percent": {"Br 4p": 79, "Cl 3p": 19, "Ca 3d": 1, "the rest": 1}, "shares_within_0.3_eV_of_the_conduction_band_bottom_percent": {"Cl 3p": 1, "Br 4p": 1, "Ca 3d": 1, "the rest": 98}, "shares_of_the_highest_filled_state_percent": {"Br 4p": 89, "Cl 3p": 11, "the rest": 1}, "shares_of_the_lowest_empty_state_percent": {"the rest": 100}}, "ground_state": {"method": "r²SCAN+rVV10", "program": "our DFT code", "energy_above_hull_meV_per_atom": 45, "magnetic_order": "none"}, "notes_on_the_results": {"notes": ["The highest energy at which Rb 4p holds most of the states is −9.00 eV, and the next band begins 6.00 eV above that.", "The rest of the states lies in shells that aren't named, such as most elements' outer s, or in no orbital, as between the atoms. At the conduction-band bottom it is so large that the named shells are a poor description. Most metals' empty p shells aren't projected on, so their neighbours' counts and shares take in part of that weight."]}, "run_times": {"this_property": ["Our DFT code, r²SCAN+rVV10 single point with density of states, 2 runs (12 atoms, 5×5×5 k-mesh, 11×11×11 k-mesh for the density of states): 47 to 71 s each on 16 vCPUs (Intel Xeon).", "Of these, the runs added for the analysis of the shells (methods run: r²SCAN+rVV10) used 19 vCPU-minutes.", "Of these, the runs added for the analysis of the band edges (methods run: r²SCAN+rVV10) used 13 vCPU-minutes.", "A calculation may also rest on runs that weren't added for it."]}}